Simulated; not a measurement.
{"formula": "YRhO3", "space_group": "Pnma", "property": "infrared spectrum", "method": {"name": "r²SCAN, from the harmonic vibrations at Γ and the Born charges", "program": "dft", "known_error": "In our tests of r²SCAN on 200 measured infrared and Raman lines of 41 crystals, half of the frequencies were within 1.6% and nine in ten within 7%, soft ones worst, but no intensity was compared with a measurement."}, "notes": ["By symmetry, the optical modes are 7Ag + 5B1g + 7B2g + 5B3g, seen in Raman spectra alone; 9B1u + 7B2u + 9B3u, seen in infrared spectra alone; and 8Au, seen in neither.", "Only a few kinds of bond are examined in naming a mode's motion, so it may also stretch others.", "The lines are at their harmonic, transverse frequencies. Stability away from Γ wasn't calculated. Intensities are areas, averaged over directions and for a mole of the formula as it's written. A relative one has the largest as 100, and is null where symmetry forbids the line. Brackets give the direction of the field that is absorbed. Only the main shares of the kinetic energy are given.", "The remaining notes are on the crystal's structure and ground state.", "In our tests on compounds of Rh, Ir, Pd, Pt or Au with oxygen or a halogen, the gap in r²SCAN was typically 30 to 50% narrower than HSE06's, which may itself be too wide."], "caution": "Some of these results are doubtful; see the notes after them.", "structure": {"cell": {"a": 5.751, "b": 7.586, "c": 5.227}, "sites": [["Y", "4c", 0.0836, 0.25, 0.4705], ["Rh", "4a", 0, 0, 0], ["O", "4c", 0.4489, 0.25, 0.6317], ["O", "8d", 0.1907, 0.5615, 0.6775]], "relaxed_in": "r²SCAN", "starting_structure": "a calculated one from the Materials Project"}, "values": {"infrared_active_lines": 25, "strongest_line_cm-1": 576, "its_intensity_km_per_mol": 567, "total_intensity_km_per_mol": 3283, "highest_polar_longitudinal_frequency_cm-1": 655, "lines": [{"frequency_cm-1": 72, "symmetry": "Au", "relative_intensity": null, "raman_active": false, "kinetic_energy": "Y 54%, O 27%, Rh 19%"}, {"frequency_cm-1": 128, "symmetry": "B1g", "relative_intensity": null, "raman_active": true, "kinetic_energy": "O 52%, Y 48%"}, {"frequency_cm-1": 128, "symmetry": "B2g", "relative_intensity": null, "raman_active": true, "kinetic_energy": "Y 92%"}, {"frequency_cm-1": 138, "symmetry": "Ag", "relative_intensity": null, "raman_active": true, "kinetic_energy": "Y 92%"}, {"frequency_cm-1": 139, "symmetry": "B3u (∥ a)", "relative_intensity": 2, "raman_active": false, "kinetic_energy": "Y 63%, Rh 29%"}, {"frequency_cm-1": 145, "symmetry": "Au", "relative_intensity": null, "raman_active": false, "kinetic_energy": "Rh 62%, Y 24%"}, {"frequency_cm-1": 147, "symmetry": "B2u (∥ b)", "relative_intensity": 7, "raman_active": false, "kinetic_energy": "Rh 61%, O 31%"}, {"frequency_cm-1": 154, "symmetry": "B3g", "relative_intensity": null, "raman_active": true, "kinetic_energy": "Y 87%"}, {"frequency_cm-1": 158, "symmetry": "B1u (∥ c)", "relative_intensity": 5, "raman_active": false, "kinetic_energy": "Y 52%, Rh 37%"}, {"frequency_cm-1": 168, "symmetry": "Au", "relative_intensity": null, "raman_active": false, "kinetic_energy": "Rh 80%"}, {"frequency_cm-1": 177, "symmetry": "B2u (∥ b)", "relative_intensity": 35, "raman_active": false, "kinetic_energy": "Y 50%, Rh 41%"}, {"frequency_cm-1": 178, "symmetry": "B1u (∥ c)", "relative_intensity": 31, "raman_active": false, "kinetic_energy": "Y 61%, Rh 30%"}, {"frequency_cm-1": 185, "symmetry": "Ag", "relative_intensity": null, "raman_active": true, "kinetic_energy": "Y 88%"}, {"frequency_cm-1": 200, "symmetry": "B3u (∥ a)", "relative_intensity": 20, "raman_active": false, "kinetic_energy": "Y 49%, Rh 44%"}, {"frequency_cm-1": 221, "symmetry": "Au", "relative_intensity": null, "raman_active": false, "kinetic_energy": "O 79%"}, {"frequency_cm-1": 228, "symmetry": "B2g", "relative_intensity": null, "raman_active": true, "kinetic_energy": "Y 95%"}, {"frequency_cm-1": 232, "symmetry": "B3u (∥ a)", "relative_intensity": 1, "raman_active": false, "kinetic_energy": "Rh 88%"}, {"frequency_cm-1": 239, "symmetry": "B2u (∥ b)", "relative_intensity": 14, "raman_active": false, "kinetic_energy": "O 76%, Rh 23%"}, {"frequency_cm-1": 256, "symmetry": "B1u (∥ c)", "relative_intensity": 7, "raman_active": false, "kinetic_energy": "Rh 91%"}, {"frequency_cm-1": 258, "symmetry": "B3g", "relative_intensity": null, "raman_active": true, "kinetic_energy": "O 89%"}, {"frequency_cm-1": 261, "symmetry": "B2u (∥ b)", "relative_intensity": 5, "raman_active": false, "kinetic_energy": "Rh 95%"}, {"frequency_cm-1": 269, "symmetry": "B1u (∥ c)", "relative_intensity": 6, "raman_active": false, "kinetic_energy": "O 88%"}, {"frequency_cm-1": 273, "symmetry": "B3u (∥ a)", "relative_intensity": 2, "raman_active": false, "kinetic_energy": "Rh 48%, Y 43%"}, {"frequency_cm-1": 274, "symmetry": "Ag", "relative_intensity": null, "raman_active": true, "kinetic_energy": "O 92%"}, {"frequency_cm-1": 275, "symmetry": "Au", "relative_intensity": null, "raman_active": false, "kinetic_energy": "Rh 94%"}, {"frequency_cm-1": 275, "symmetry": "B1g", "relative_intensity": null, "raman_active": true, "kinetic_energy": "O 58%, Y 42%"}, {"frequency_cm-1": 303, "symmetry": "B1u (∥ c)", "relative_intensity": 2, "raman_active": false, "kinetic_energy": "Rh 53%, Y 38%"}, {"frequency_cm-1": 310, "symmetry": "B3u (∥ a)", "relative_intensity": 11, "raman_active": false, "kinetic_energy": "O 93%"}, {"frequency_cm-1": 321, "symmetry": "B2g", "relative_intensity": null, "raman_active": true, "kinetic_energy": "O 96%"}, {"frequency_cm-1": 355, "symmetry": "Ag", "relative_intensity": null, "raman_active": true, "kinetic_energy": "O 94%"}, {"frequency_cm-1": 398, "symmetry": "B2g", "relative_intensity": null, "raman_active": true, "kinetic_energy": "O 96%"}, {"frequency_cm-1": 428, "symmetry": "B3u (∥ a)", "relative_intensity": 21, "raman_active": false, "kinetic_energy": "O 88%"}, {"frequency_cm-1": 440, "symmetry": "B1g", "relative_intensity": null, "raman_active": true, "kinetic_energy": "O 91%"}, {"frequency_cm-1": 456, "symmetry": "Ag", "relative_intensity": null, "raman_active": true, "kinetic_energy": "O 96%"}, {"frequency_cm-1": 463, "symmetry": "B1u (∥ c)", "relative_intensity": 7, "raman_active": false, "kinetic_energy": "O 89%"}, {"frequency_cm-1": 476, "symmetry": "B3g", "relative_intensity": null, "raman_active": true, "kinetic_energy": "O 99%"}, {"frequency_cm-1": 489, "symmetry": "Ag", "relative_intensity": null, "raman_active": true, "kinetic_energy": "O 98%"}, {"frequency_cm-1": 494, "symmetry": "B2g", "relative_intensity": null, "raman_active": true, "kinetic_energy": "O 96%"}, {"frequency_cm-1": 498, "symmetry": "B2u (∥ b)", "relative_intensity": 3, "raman_active": false, "kinetic_energy": "O 93%", "motion": "stretches Rh–O"}, {"frequency_cm-1": 509, "symmetry": "Au", "relative_intensity": null, "raman_active": false, "kinetic_energy": "O 88%"}, {"frequency_cm-1": 514, "symmetry": "B3u (∥ a)", "relative_intensity": 74, "raman_active": false, "kinetic_energy": "O 89%", "motion": "stretches Rh–O"}, {"frequency_cm-1": 530, "symmetry": "B1u (∥ c)", "relative_intensity": 12, "raman_active": false, "kinetic_energy": "O 94%", "motion": "stretches Rh–O"}, {"frequency_cm-1": 534, "symmetry": "B2g", "relative_intensity": null, "raman_active": true, "kinetic_energy": "O 99%"}, {"frequency_cm-1": 535, "symmetry": "Au", "relative_intensity": null, "raman_active": false, "kinetic_energy": "O 87%", "motion": "stretches Rh–O"}, {"frequency_cm-1": 548, "symmetry": "B1u (∥ c)", "relative_intensity": 54, "raman_active": false, "kinetic_energy": "O 83%, Rh 16%"}, {"frequency_cm-1": 550, "symmetry": "B3u (∥ a)", "relative_intensity": 3, "raman_active": false, "kinetic_energy": "O 88%"}, {"frequency_cm-1": 554, "symmetry": "B2u (∥ b)", "relative_intensity": 17, "raman_active": false, "kinetic_energy": "O 88%", "motion": "stretches Rh–O"}, {"frequency_cm-1": 570, "symmetry": "Au", "relative_intensity": null, "raman_active": false, "kinetic_energy": "O 85%, Rh 15%", "motion": "stretches Rh–O"}, {"frequency_cm-1": 576, "symmetry": "B2u (∥ b)", "relative_intensity": 100, "raman_active": false, "kinetic_energy": "O 81%, Rh 19%", "motion": "stretches Rh–O"}, {"frequency_cm-1": 581, "symmetry": "B1u (∥ c)", "relative_intensity": 59, "raman_active": false, "kinetic_energy": "O 95%", "motion": "stretches Rh–O"}, {"frequency_cm-1": 584, "symmetry": "B1g", "relative_intensity": null, "raman_active": true, "kinetic_energy": "O 99%", "motion": "stretches Rh–O"}, {"frequency_cm-1": 586, "symmetry": "B3g", "relative_intensity": null, "raman_active": true, "kinetic_energy": "O 100%", "motion": "stretches Rh–O"}, {"frequency_cm-1": 591, "symmetry": "Ag", "relative_intensity": null, "raman_active": true, "kinetic_energy": "O 100%", "motion": "stretches Rh–O"}, {"frequency_cm-1": 596, "symmetry": "B2g", "relative_intensity": null, "raman_active": true, "kinetic_energy": "O 100%", "motion": "stretches Rh–O"}, {"frequency_cm-1": 597, "symmetry": "B3u (∥ a)", "relative_intensity": 81, "raman_active": false, "kinetic_energy": "O 87%", "motion": "stretches Rh–O"}, {"frequency_cm-1": 610, "symmetry": "B3g", "relative_intensity": null, "raman_active": true, "kinetic_energy": "O 100%", "motion": "stretches Rh–O"}, {"frequency_cm-1": 618, "symmetry": "B1g", "relative_intensity": null, "raman_active": true, "kinetic_energy": "O 99%", "motion": "stretches Rh–O"}]}, "ground_state": {"method": "r²SCAN", "program": "dft", "energy_above_hull_meV_per_atom": 0, "magnetic_order": "none"}, "notes_on_the_results": {"notes": ["The second strongest line, at 597 cm⁻¹, is 81% as strong as the strongest, so a small error could make them change places.", "The Born charges, as means over directions and each element's atoms, are 4.06 for Y, 1.94 for Rh and −2.00 for O. A line's dipole needn't follow from the mean Born charges, since their principal values run from 1.36 to 2.60 for Rh and from −3.22 to −0.86 for O."]}, "run_times": {"this_property": ["r²SCAN DFPT Γ-point phonons, permittivity and Born charges with their ground state (20 atoms, 96 k-points, further k-points of its own for the field's response): 4.9 min on 4 vCPUs (Intel Xeon 6975P-C)."]}}